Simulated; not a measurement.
{"formula": "(UO2)2(C2O4)(OH)2·2H2O", "space_group": "P-1", "property": "orbital make-up of the electronic states", "method": {"name": "r²SCAN+rVV10, with Löwdin's projections of the states", "program": "our DFT code", "known_error": "In our tests on 61 crystals, our DFT code and VASP agreed within 0.05 eV on a centre and 1 point on a share nine times in ten, but another choice of orbitals often changes a share by 10 to 60% of itself, and typically moves a centre by 0.1 eV, or by 0.3 for an early metal's d and 0.7 for a metal's p."}, "notes": ["Our DFT code projects the states on free atoms' orbitals, made orthogonal by Löwdin's method, and our own script averages over energy, so counts and shares are approximate.", "A shell's centre is the mean energy of the middle 80% of its filled states, over all its element's atoms, and its marks are the means around their 10% and 90% points. Its count includes its share of the bonds, so a formally empty shell has one too.", "Energies are from the valence-band top, and states are counted down to −12 eV. A shell may have gaps between its marks, so its centre is a mean and needn't be a level. Weight in a distant band can pull a mark far out, and the centre too.", "In reality the 5f states of U are much changed by spin–orbit coupling and by correlation, which are left out, so their figures are only a rough guide.", "The shares of the highest filled and the lowest empty state are means over any states that are degenerate with them. Those within 0.3 eV can differ, since a flatter band nearby can outweigh that state.", "The rest of the states lies in shells that aren't named, such as most elements' outer s, or in no orbital, as between the atoms. Most metals' empty p shells aren't projected on, so their neighbours' counts and shares take in part of that weight.", "The d shell of U is wide enough to take in part of the neighbours' states, so its weight in the filled states can be too high.", "The remaining notes are on the crystal's structure and ground state.", "Where empty 5f levels set the gap, that in r²SCAN+rVV10 can be far narrower than a hybrid functional's, and we haven't tested it against measurement.", "With spin–orbit coupling a gap in r²SCAN+rVV10 is usually too narrow, so it needn't be nearer the real one than the gap without."], "caution": "Some of these results are doubtful; see the notes after them.", "values": {"filled_shells": {"U 6d": {"electrons_per_atom": 1.7, "centre_eV": -3.35, "lower_mark_eV": -6.2, "upper_mark_eV": -2.1}, "U 5f": {"electrons_per_atom": 2.6, "centre_eV": -1.75, "lower_mark_eV": -3.8, "upper_mark_eV": -0.6}, "H 1s": {"electrons_per_atom": 0.3, "centre_eV": -6.56, "lower_mark_eV": -7.8, "upper_mark_eV": -3.9}, "C 2p": {"electrons_per_atom": 1.8, "centre_eV": -6.23, "lower_mark_eV": -10.4, "upper_mark_eV": -2.4}, "O 2p": {"electrons_per_atom": 4.6, "centre_eV": -2.88, "lower_mark_eV": -6.6, "upper_mark_eV": -0.9}}, "shares_within_0.3_eV_of_the_valence_band_top_percent": {"O 2p": 78, "C 2p": 8, "U 5f": 4, "U 6d": 1, "H 1s": 1, "the rest": 9}, "shares_within_0.3_eV_of_the_conduction_band_bottom_percent": {"U 5f": 97, "O 2p": 2, "the rest": 1}, "shares_of_the_highest_filled_state_percent": {"O 2p": 79, "C 2p": 8, "U 5f": 3, "U 6d": 1, "the rest": 9}, "shares_of_the_lowest_empty_state_percent": {"U 5f": 98, "C 2p": 1}}, "structure": {"cell": {"a": 5.465, "b": 6.027, "c": 7.703, "alpha": 85.43, "beta": 90.59, "gamma": 83.55}, "sites": [["U", "2i", 0.1363, 0.1539, 0.297], ["H", "2i", 0.0304, 0.647, 0.3149], ["H", "2i", 0.1453, 0.3984, 0.8478], ["H", "2i", 0.2955, 0.7498, 0.4993], ["C", "2i", 0.476, 0.1156, 0.9511], ["O", "2i", 0.0221, 0.467, 0.7601], ["O", "2i", 0.1151, 0.9165, 0.8276], ["O", "2i", 0.1251, 0.8038, 0.4651], ["O", "2i", 0.3282, 0.2576, 0.0205], ["O", "2i", 0.3797, 0.2402, 0.4232], ["O", "2i", 0.4165, 0.854, 0.189]], "relaxed_in": "r²SCAN+rVV10", "starting_structure": "a measured one from the Crystallography Open Database"}, "ground_state": {"method": "r²SCAN+rVV10", "program": "our DFT code", "energy_above_hull_meV_per_atom": 43, "magnetic_order": "none"}, "notes_on_the_results": {"notes": ["What a shell has below the lowest energy that is counted, as in the 2s bands of N, O and F, is left out, so its count can be short. That limit may run through a band here, so the marks and centres of C 2p may depend on it."]}, "run_times": {"this_property": ["Our DFT code, r²SCAN+rVV10 single point with density of states (22 atoms, 100 k-points, 800-point k-mesh for the density of states): 63 s on 16 vCPUs (AMD EPYC)."]}}